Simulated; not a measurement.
{"formula": "ZrRh6Zn5", "space_group": "Cmmm", "property": "plasma frequency and Fermi velocity", "method": {"name": "r²SCAN", "program": "The DFT code and BoltzTraP2 26.3.1", "known_error": "In our tests on 28 metals, its plasma frequencies missed the measured ones by 13% in the median and were mostly too high, most of all in the magnets Fe and FeSn, at 1.7 and 2.6 times the measured."}, "notes": ["BoltzTraP2 interpolated the bands from 216 irreducible k-points. The sums over the Fermi surface are at 300 K, without spin–orbit coupling. The plasma frequency is Drude's, unscreened. All electrons are taken to have one mean free path λ, which isn't calculated. Correlations that make electrons heavier are left out."], "values": {"plasma_frequency_eV": 4.51, "rms_fermi_velocity_1e5_m_per_s": 5.46, "resistivity_times_mean_free_path_1e-16_ohm_m2": 13.7, "lowest_plasma_frequency_eV": 3.98, "highest_plasma_frequency_eV": 5.19, "resistivity_times_mean_free_path_along_best_axis_1e-16_ohm_m2": 10.8, "resistivity_times_mean_free_path_along_worst_axis_1e-16_ohm_m2": 16.8}, "structure": {"cell": {"a": 4.299, "b": 12.815, "c": 6.077}, "sites": [["Zr", "2a", 0, 0, 0], ["Rh", "4l", 0, 0.5, 0.2603], ["Rh", "8n", 0, 0.17, 0.2548], ["Zn", "2d", 0, 0, 0.5], ["Zn", "4i", 0, 0.3331, 0], ["Zn", "4j", 0, 0.3345, 0.5]], "relaxed_in": "r²SCAN", "starting_structure": "a calculated one from the Alexandria database"}, "ground_state": {"method": "r²SCAN", "program": "dft", "energy_above_hull_meV_per_atom": 0, "magnetic_order": "none"}, "notes_on_the_results": {"notes": ["The plasma frequency is 5.19 eV along a, 4.27 along b and 3.98 along c, with a root mean square of 4.51. On their own k-mesh, these sums have 0.36 states per eV and atom at the Fermi level.", "The resistivity times λ is 10.8 × 10⁻¹⁶ Ω m² along a, 14.9 along b and 16.8 along c, with a harmonic mean of 13.7."]}, "run_times": {"this_property": ["r²SCAN single point with band energies, 3 runs (12 atoms, 270 k-points): from 10 s (bands at 88 k-points) to 21 s (bands at 320 k-points) on 16 vCPUs (AMD EPYC), summing to 46 s.", "BoltzTraP2, band interpolation and Boltzmann transport, 2 runs (12 atoms, 6 bands): 5 s (88 irreducible k-points) and 6 s (216 irreducible k-points) on 4 vCPUs (AMD EPYC).", "Together these used 13 vCPU-minutes."]}}